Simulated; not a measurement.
{"formula": "MnCrNbTe4", "space_group": "Cm", "property": "dielectric response", "method": {"name": "PBEsol+U (U = 2.8 eV on Cr, 3.9 eV on Mn and 3.5 eV on Nb) perturbation theory, at 0 K", "program": "dft", "known_error": "In our tests of PBEsol on magnetic insulators, nearly all with a U, the electronic permittivity was typically 17% above the measured one (17 crystals, whose mean errors ran from 5 to 40%), and the static one typically 15% off, mostly too high, and at worst by about 43% (19, many measured at room temperature), but no tested crystal had a moment on a 4d or 5d metal."}, "notes": ["HSE06, or a U, can also open a gap in a crystal that is really a metal, and an insulator's response then doesn't apply to it.", "The remaining notes are on the crystal's structure and ground state.", "r²SCAN can give a metal moments that are too large, or that the real one lacks, and can choose the wrong order."], "caution": "The crystal's structure or ground state is in some doubt; see the notes after the results.", "values": {"static_permittivity": null, "electronic_permittivity": null, "ionic_permittivity": null, "refractive_index": null, "principal_refractive_indices": null, "birefringence": null, "reflectance_below_the_gap": null, "electronic_polarisability_Å3_per_formula_unit": null, "static_permittivity_tensor": null, "electronic_permittivity_tensor": null, "born_charges_e": null, "infrared_active_frequencies_cm-1": null, "permittivity_that_each_adds": null, "other_optical_frequencies_cm-1": null, "highest_polar_longitudinal_frequency_cm-1": null}, "structure": {"cell": {"a": 14.67, "b": 3.956, "c": 6.97, "beta": 118.26}, "sites": [["Mn", "2a", 0, 0, 0], ["Cr", "2a", 0.2628, 0, 0.3004], ["Nb", "2a", 0.7599, 0, 0.7363], ["Te", "2a", 0.1245, 0, 0.4608], ["Te", "2a", 0.3715, 0, 0.0582], ["Te", "2a", 0.6452, 0, -0.0043], ["Te", "2a", 0.8932, 0, 0.55]], "relaxed_in": "r²SCAN", "starting_structure": "a calculated one from the Open Quantum Materials Database"}, "ground_state": {"method": "r²SCAN", "program": "dft", "energy_above_hull_meV_per_atom": 92, "magnetic_order": "antiferromagnetic"}, "notes_on_the_results": {"notes": ["No permittivity is given. In r²SCAN the gap is under 0.3 eV, so the crystal was relaxed again in PBEsol+U, with a U of 2.8 eV on Cr, 3.9 eV on Mn and 3.5 eV on Nb. These results are for that crystal, and the structure that is given is the one from which it began. The new cell is 1.6% larger. In PBEsol+U the crystal has no gap, so it screens a steady field completely.", "The crystal has no gap in r²SCAN, and a separate run found one of 0.11 eV in HSE06. Spin–orbit coupling, which is left out, may narrow or close this gap. In our tests on 257 tellurides, it took 0.2 eV off the gap in the median, and up to 0.6.", "The remaining notes are on the crystal's structure and ground state.", "The ground state's bands, in r²SCAN, touch or overlap only slightly, and that functional can close a real gap."]}, "run_times": {"this_property": ["r²SCAN+U single point, 12 runs (14 atoms, spin-polarised): from 35 s (24 k-points, light settings) to 1.9 min (36 k-points) on 4 vCPUs (Intel Xeon), summing to 13 min.", "r²SCAN+U single point (14 atoms, 300 k-points, spin-polarised): 80 s on 16 vCPUs (Intel Xeon).", "r²SCAN+U search for the lowest filling of the orbitals, 2 runs (14 atoms, 12 k-points, spin-polarised, light settings): 53 s to 2.9 min each on 4 vCPUs (Intel Xeon).", "r²SCAN+U relaxation (14 atoms, 135 k-points, spin-polarised, 7 steps): 91 s on 16 vCPUs (Intel Xeon).", "PBEsol+U single point, 13 runs (14 atoms, spin-polarised): from 21 s (24 k-points, light settings) to 3.0 min (36 k-points) on 4 vCPUs (Intel Xeon), summing to 14 min.", "PBEsol+U single point (14 atoms, 288 k-points, spin-polarised): 36 s on 16 vCPUs (AMD EPYC).", "PBEsol+U search for the lowest filling of the orbitals, 2 runs (14 atoms, 12 k-points, spin-polarised, light settings): 39 s to 8.5 min each on 4 vCPUs (Intel Xeon).", "PBEsol+U relaxation (14 atoms, 135 k-points, spin-polarised, 7 steps): 83 s on 16 vCPUs (Intel Xeon).", "PBEsol+U single point with band energies, 3 runs (14 atoms, 288 k-points, spin-polarised): from 30 s (bands at 30 k-points) to 3.0 min (bands at 232 k-points) on 16 vCPUs, summing to 4.7 min.", "Together these used 5.2 vCPU-hours."]}}